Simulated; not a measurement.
{"formula": "Cu2WTe4", "space_group": "I-42m", "property": "Seebeck coefficient against doping and temperature", "of": {"carriers": "holes"}, "method": {"name": "Boltzmann equation at a constant relaxation time, on r²SCAN's bands with spin–orbit coupling and without rVV10", "program": "The DFT code and BoltzTraP2 26.3.1", "known_error": "In our tests on 18 doped crystals with gaps under 1 eV in r²SCAN, it missed 76 measured coefficients by 24 μV/K in the median, and nine in ten by under 100."}, "notes": ["BoltzTraP2 interpolated the bands from 141 k-points that symmetry leaves distinct, and misses further points near the edges by about 2 meV.", "The undoped values hang on the gap, and the coefficient above all on the assumption that electrons and holes have the same relaxation time. At 300 K they hold only for a perfect crystal, since a real one's defects can outnumber so few carriers. At 300 K the coefficient can be tens of μV/K off, since the sums count no state over 18 kT from the Fermi level.", "Each mass is that of one parabolic band with as many holes and the same conductivity or Seebeck coefficient. Those are of the holes alone, and count the undoped crystal's own among them.", "The values without an axis are for grains of all orientations side by side.", "While one sign of carrier conducts, the coefficient depends on how the relaxation time changes with energy, and not on its length. The second set of values has scattering in proportion to the density of states, which in doped crystals missed measurements by more, nearly always falling short, and sometimes had the wrong sign.", "The highest power factor is sought among the dopings of 10¹⁷ to 10²¹ per cm³ that give the coefficient the carriers' own sign, and leave the Fermi level within 0.5 eV of the gap.", "Doping only moves the Fermi level in the static crystal's bands, which is crude at 10²¹ per cm³. Phonon drag and polarons are left out, and whether the crystal can be so doped or so heated isn't calculated.", "The remaining notes are on the crystal's structure and ground state.", "r²SCAN+rVV10 puts Cu's and Ag's filled d levels too high, so such a compound's gap is typically 0.6 to 1.1 eV too narrow, and can close.", "With spin–orbit coupling a gap in r²SCAN+rVV10 is usually too narrow, so it needn't be nearer the real one than the gap without."], "caution": "Some of these results are doubtful; see the notes after them.", "structure": {"cell": {"a": 5.728, "c": 11.866}, "sites": [["Cu", "4c", 0, 0.5, 0], ["W", "2a", 0, 0, 0], ["Te", "8i", 0.2509, 0.2509, 0.1326]], "relaxed_in": "r²SCAN+rVV10", "starting_structure": "a calculated one from the Alexandria database"}, "values": {"net_doping_per_cm3": [1e+18, 1e+19, 1e+20, 1e+21], "seebeck_coefficient_microvolt_per_K": {"300 K": [484, 292, 131, 39], "600 K": [559, 396, 210, 78], "900 K": [275, 387, 265, 110]}, "seebeck_coefficient_with_scattering_by_density_of_states_microvolt_per_K": {"300 K": [406, 214, 74, 8], "600 K": [503, 322, 146, 19], "900 K": [365, 353, 194, 39]}, "seebeck_coefficient_by_axis_microvolt_per_K": {"a": {"300 K": [494, 300, 137, 35], "600 K": [570, 400, 212, 71], "900 K": [322, 399, 263, 103]}, "c": {"300 K": [429, 234, 65, 92], "600 K": [448, 349, 182, 151], "900 K": [-61, 264, 291, 173]}}, "conductivity_over_relaxation_time_1e18_per_ohm_m_s": {"300 K": [0.049, 0.48, 4.3, 31], "600 K": [0.044, 0.4, 3.8, 29], "900 K": [0.23, 0.44, 3.4, 27]}, "conductivity_over_relaxation_time_by_axis_1e18_per_ohm_m_s": {"a": {"300 K": [0.064, 0.63, 5.8, 43], "600 K": [0.06, 0.55, 5.3, 40], "900 K": [0.31, 0.6, 4.7, 36]}, "c": {"300 K": [0.021, 0.19, 1.1, 6.7], "600 K": [0.012, 0.1, 0.8, 7.8], "900 K": [0.087, 0.12, 0.77, 8.2]}}, "undoped_seebeck_coefficient_microvolt_per_K": {"300 K": 513, "600 K": 320, "900 K": 242}, "undoped_seebeck_coefficient_with_scattering_by_density_of_states_microvolt_per_K": {"300 K": 704, "600 K": 473, "900 K": 358}, "undoped_seebeck_coefficient_by_axis_microvolt_per_K": {"a": {"300 K": 712, "600 K": 395, "900 K": 296}, "c": {"300 K": -158, "600 K": -133, "900 K": -114}}, "undoped_conductivity_over_relaxation_time_1e18_per_ohm_m_s": {"300 K": 8.1e-06, "600 K": 0.014, "900 K": 0.22}, "undoped_conductivity_over_relaxation_time_by_axis_1e18_per_ohm_m_s": {"a": {"300 K": 9.3e-06, "600 K": 0.018, "900 K": 0.29}, "c": {"300 K": 5.6e-06, "600 K": 0.0059, "900 K": 0.087}}, "undoped_carriers_of_each_sign_per_cm3": {"300 K": 120000000000000.0, "600 K": 2.5e+17, "900 K": 4.8e+18}, "fermi_level_below_the_valence_band_top_eV": {"300 K": [-0.08, -0.02, 0.07, 0.28], "600 K": [-0.22, -0.1, 0.03, 0.27], "900 K": [-0.27, -0.2, -0.03, 0.24]}, "conductivity_mass_in_electron_masses": {"300 K": [0.57, 0.58, 0.66, 0.92], "600 K": [0.69, 0.7, 0.74, 0.96], "900 K": [0.8, 0.8, 0.83, 1.0]}, "seebeck_mass_in_electron_masses": {"300 K": [0.93, 0.95, 1.1, 1.3], "600 K": [1.1, 1.1, 1.1, 1.3], "900 K": [1.2, 1.2, 1.2, 1.3]}, "highest_power_factor_over_relaxation_time_1e10_W_per_m_K2_s": {"300 K": 7.3, "600 K": 19, "900 K": 34}, "doping_at_that_power_factor_per_cm3": {"300 K": 1e+20, "600 K": 3e+20, "900 K": 6e+20}, "seebeck_coefficient_at_that_power_factor_microvolt_per_K": {"300 K": 127, "600 K": 138, "900 K": 138}, "gap_of_these_bands_eV": 0.64}, "ground_state": {"method": "r²SCAN+rVV10", "program": "dft", "energy_above_hull_meV_per_atom": 34, "magnetic_order": "none"}, "notes_on_the_results": {"notes": ["The undoped crystal's own electrons and holes change the coefficient by 10 μV/K or more up to 10¹⁸ per cm³ at 600 K and up to 10¹⁹ at 900 K, and the second set's often at heavier doping and lower temperature too. Those values hang on the gap, and on giving electrons and holes the same relaxation time. r²SCAN usually makes a gap too narrow. HSE06 gives these bands a gap of 0.95 eV.", "The bands have a gap of 0.64 eV, against a gap of 0.78 eV without spin–orbit coupling.", "Within 0.3 eV of their top, the valence bands have maxima at the zone-boundary point k = (0.5, 0.5, 0) (2 valleys) and at the zone-boundary point k = (0.5, 0.5, 0) (2 valleys, 0.20 eV lower). Here k is in the reciprocal axes of the conventional cell. Valleys with a barrier of under 15 meV between them count as one.", "The remaining notes are on the crystal's structure and ground state.", "An estimate puts this formula's other structure higher. It rests on a stored DFT result in the DFT code's r²SCAN+rVV10."]}, "run_times": {"this_property": ["r²SCAN single point, 2 runs (7 atoms): 8 s (75 k-points) and 13 s (200 k-points) on 4 vCPUs (AMD EPYC).", "r²SCAN single point with band energies, 2 runs (7 atoms, 147 k-points): 11 s (bands at 7 k-points) and 24 s (bands at 71 k-points) on 4 vCPUs (AMD EPYC).", "r²SCAN+SOC single point with band energies, 3 runs (7 atoms, 5×5×5 k-mesh): from 19 s (bands at 27 k-points) to 64 s (bands at 108 k-points) on 16 vCPUs (Intel Xeon), summing to 1.7 min.", "BoltzTraP2, band interpolation and Boltzmann transport (7 atoms, 16 bands, 141 irreducible k-points): 6 s on 4 vCPUs (AMD EPYC).", "BoltzTraP2, band interpolation and search for valleys (7 atoms, 16 bands, 141 irreducible k-points): 3 s on 4 vCPUs (AMD EPYC).", "Together these used 32 vCPU-minutes."]}}